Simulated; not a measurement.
{"formula": "Tm2V2O7", "space_group": "Fd-3m", "property": "surface energy and band edges", "of": {"face": "(3 3 1)", "terminations": ["O, with O at 0.10 Å, 2 Tm (out of Tm3VO4) at 0.38 Å and O at 0.66 Å beneath it as cut", "TmVO4 (out of Tm3VO4), with 2 O at 0.56 Å beneath it as cut"]}, "method": {"name": "r²SCAN+U (U = 1 eV on V) on a slab", "program": "our DFT code"}, "notes": ["The cut isn't flat, but goes round some atoms.", "The cut breaks 11.2 Tm–O (2.14 to 2.41 Å) and 8.4 V–O (1.93 Å) bonds per nm², for the two new faces together.", "The slab's two sides differ, so its energy and stress are their means, and any pair of numbers is in the order of the terminations.", "With a U, the d or f electrons at a face may have several states, and no other was sought.", "The slab is bare and stoichiometric. A learned potential (PET-OMat) chose its cut.", "The remaining notes are on the crystal's structure and ground state.", "Tm is calculated as trivalent, with its 4f electrons held in the core, so their moment and levels are left out. Its PAW file is pslibrary's, regenerated with an added f projector that was set by agreement with VASP.", "Tm's empty 4f level may really lie below the conduction band, and narrow the gap.", "r²SCAN+U can choose the wrong magnetic order, or give one to a crystal that really has none.", "A U can give moments to a compound with one d electron that really has none, as it does the metal SrVO₃, and VO₂, whose ions really pair."], "caution": "Some of these results are doubtful; see the notes after them.", "values": {"mean_surface_energy_J_per_m2": null, "ionisation_energy_eV": null, "electron_affinity_eV": null}, "structure": {"origin_choice": 2, "cell": {"a": 9.903}, "sites": [["Tm", "16c", 0, 0, 0], ["V", "16d", 0.5, 0.5, 0.5], ["O", "8a", 0.125, 0.125, 0.125], ["O", "48f", 0.4176, 0.125, 0.125]], "relaxed_in": "r²SCAN+U (U = 1 eV on V)", "starting_structure": "a calculated one from the Materials Project", "slab": {"atoms": 176, "thickness_A": 18.2, "surface_cell": {"a": 7.0, "b": 15.66, "gamma": 77.1}}}, "ground_state": {"method": "r²SCAN+U", "program": "our DFT code", "energy_above_hull_meV_per_atom": 33, "magnetic_order_without_4f_moments": "ferromagnetic"}, "notes_on_the_results": {"notes": ["Those differ slightly, which adds to the error of any difference between the runs, and can by itself fail a check.", "As cut, the slab has an electric field inside, from a polar cut or from charge that passes between its sides, and it wasn't relaxed. Another termination of this face needn't have one. Such a field tilts a slab's levels, and makes its energy depend on its thickness. Its electrons may also have filled other orbitals than the crystal's, which can itself give a field. So its figures are unreliable, and none is given as a value.", "The remaining notes are on the crystal's structure and ground state.", "Learned potentials relaxed some other structures of this formula and put them higher, and DFT didn't calculate them, so one may still be lower."], "on_the_method": {"known_error": "None applies, since it gives no value."}}, "run_times": {"this_property": ["The learned potential PET-OMat, first guess at the structure, which DFT may not use (22 atoms): 6 s on 4 vCPUs (AMD EPYC).", "The learned potential PET-OMat, screening and relaxations of candidate slabs, 6 runs: from 10 s (at most 96 atoms) to 14 min (at most 200 atoms, 4 faces) on 16 vCPUs, summing to 25 min.", "Our DFT code, r²SCAN+U single point, 12 runs (spin-polarised): from 71 s (44 atoms, 72 k-points) to 22 min (176 atoms, 8 k-points, cell with vacuum) on 16 vCPUs, summing to 1.9 h.", "Our DFT code, r²SCAN+U single point, 3 runs (spin-polarised, cell with vacuum): from 34 min (132 atoms, 40 k-points) to 92 min (176 atoms, 32 k-points) on 32 vCPUs, summing to 2.8 h.", "Our DFT code, r²SCAN+U single point, 3 runs (22 atoms, spin-polarised): from 48 s (120 k-points) to 84 s (144 k-points) on 4 vCPUs, summing to 3.1 min.", "Our DFT code, r²SCAN+U single point, with its SCF unconverged, 2 runs (110 atoms, spin-polarised, cell with vacuum): 29 min (12 k-points) and 89 min (48 k-points) on 32 vCPUs (AMD EPYC).", "Our DFT code, r²SCAN+U single point, out of memory (110 atoms, 12 k-points, spin-polarised, cell with vacuum): 10 s on 16 vCPUs (AMD EPYC).", "Our DFT code, r²SCAN+U single point, out of memory, 2 runs (spin-polarised, cell with vacuum): 37 s (110 atoms, 48 k-points) and 2.0 min (176 atoms, 32 k-points) on 32 vCPUs (Intel Xeon).", "Our DFT code, r²SCAN+U single point, 2 runs (110 atoms, spin-polarised, cell with vacuum): 23 min (12 k-points) and 1.7 h (48 k-points) on 32 vCPUs (Intel Xeon).", "Our DFT code, r²SCAN+U relaxation in a fixed cell, 7 runs (spin-polarised): from 64 s (22 atoms, 120 k-points, 6 steps) to 29 min (110 atoms, 24 k-points, cell with vacuum, 6 steps) on 16 vCPUs, summing to 1.7 h.", "Our DFT code, r²SCAN+U single point with band energies, 2 runs (22 atoms, bands at 1 k-point, spin-polarised): 10 s (3×3×3 k-mesh) and 14 s (4×4×4 k-mesh) on 4 vCPUs (AMD EPYC).", "Our DFT code, HSE06 single point with band energies (22 atoms, 3×3×3 k-mesh, bands at 2 k-points, spin-polarised): 95 s on 16 vCPUs (AMD EPYC).", "Together these used 287 vCPU-hours.", "These runs were for 5 cuts of its faces together."]}}